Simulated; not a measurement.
{"material": "amorphous SiO₂/largely crystalline HfO₂ with an oxide layer of 75% Ca and 25% Mg", "family": "dipole layers between amorphous silica and largely crystalline hafnia", "design": {"dopant": "Ca", "codopant": "Mg", "share": 25}, "added_cations_1e14_per_cm2": {"Ca": 5.44, "Mg": 1.81}, "method": "Learned potentials made this structure. NEP89 quenched the two films, and PET-MAD relaxed them, and then, with every mass set to 25 u, melted the middle of the stack at 5000 K, held it at 3200 K for 4.5 ps, cooled it to 1400 K in 9 ps and then to 100 K, and relaxed it. r²SCAN at 500 eV (PAW, Γ point, dipole correction) then relaxed it for up to 12 steps, towards 0.12 eV/Å. Atoms tagged 0 stayed where the potentials put them, and those tagged 2 moved as one body. The undoped stacks' and crystalline oxides' values were calculated beforehand in the DFT code, with the same PAW files. A threshold shift is the vacuum step of a blank, which is the same stack with a layer of HfO₂, less this stack's.", "check_against_measurements": "This method missed its check: for six elements, differences between mean shifts were 0.32 V off, where 0.25 was allowed and predicting no change gives 0.44. That supports a large change's direction, and not its size. The other quantities are unchecked. No measured shift was compared for Ca.", "limits": "There is no silicon channel, gate metal or fixed charge, and the layer was put at the interface by hand. The potentials have no explicit long-range electrostatics. PET-MAD's energies favour large dipoles more than r²SCAN's do, so it probably exaggerates differences between layers. The slab's free faces can set its gap. The melt's height is fixed by an assumed volume for each oxide, which the added thickness mostly repeats.", "note": "This is one small glass. Its step scatters from glass to glass by 0.6 to 1.2 V, depending on the layer, so only the mean of many is a prediction. A state's shares are as the DFT code divides it among the atoms, and another division would give other shares.", "zero_of_the_shifts": "The blank only adds HfO₂ to HfO₂, which should shift nothing, yet its vacuum step lies 0.26 ± 0.05 V from that of the stack with no layer, for an unknown cause. So the zero of these shifts is unsure by about that much, and those from the blank were mostly more negative than the measured ones.", "threshold_shift_of_all_cells_V": {"mean": -0.756, "standard_error": 0.079, "cells": 127, "mean_from_the_stack_with_no_layer": -0.495}, "r2SCAN": {"vacuum_step_hafnia_less_silica_eV": 0.661, "slab_gap_eV": 3.019, "highest_filled_state_shares": {"Si": 0.0, "O": 0.95, "Hf": 0.04, "Ca": 0.0, "Mg": 0.0}, "lowest_empty_state_shares": {"Si": 0.27, "O": 0.63, "Hf": 0.0, "Ca": 0.09, "Mg": 0.0}, "threshold_shift_V": -2.594, "largest_force_left_eV_per_angstrom": 0.587, "dopants": {"Ca": {"effective_coordination_number": 4.78, "oxygen_bond_angstrom": 2.338, "share_of_its_oxygens_on_Si": 0.42, "share_of_its_oxygens_on_Hf": 0.71}, "Mg": {"effective_coordination_number": 3.89, "oxygen_bond_angstrom": 2.02, "share_of_its_oxygens_on_Si": 0.56, "share_of_its_oxygens_on_Hf": 0.67}}, "Si_O_Si_bridges": 43, "oxygens_on_one_Si": 11, "O_O_bonds": 0}, "structure_from_the_learned_potentials": {"cell_angstrom": [10.5, 10.5, 29.0], "elements": "Si O O O O Si Si O O O Si O Si O O Si Si O Si Si O O O O O O O Si O O Si O O O O O O O Si O Si Si O O Si O Si O O O O Si O O O O Si O O O Si O O Si O O Si O O Si Si Si O Hf Hf O O O O O O O O Hf O Hf O O O O O Hf O Hf O Hf O O O O O Hf Hf O O Hf Hf O O O O O Hf Hf O O O O Hf Hf O O O O Hf Hf O O O O Hf Hf O O Hf Hf O Hf Hf O O O Hf O O Ca Ca Ca Ca Ca O O Mg Mg O O Ca O O O", "tags": "0000010110110111001010101011001011000011011001010110110111100001101001002212221211111122212121211221211122121112221111221221121112222221122122111111111111111111", "positions_angstrom": [[2.89, 8.423, 6.042], [7.888, 6.806, 6.39], [8.286, 2.009, 7.369], [9.665, 8.575, 5.894], [4.387, 8.602, 5.467], [3.26, 1.552, 15.312], [6.776, 9.222, 8.924], [3.38, 2.953, 11.106], [1.04, 6.939, 12.095], [8.072, 8.752, 8.06], [8.82, 10.474, 12.637], [9.891, 5.078, 11.101], [1.938, 3.24, 7.109], [6.97, 0.334, 9.424], [7.785, 9.338, 12.079], [8.728, 5.762, 10.204], [1.843, 8.073, 8.583], [3.144, 2.26, 6.63], [7.443, 7.968, 11.382], [1.388, 6.0, 6.584], [6.162, 2.278, 10.92], [4.971, 0.527, 5.877], [3.743, 7.006, 11.689], [1.742, 9.541, 5.685], [7.28, 5.262, 10.768], [8.966, 5.626, 8.578], [8.747, 7.342, 10.663], [6.676, 5.215, 12.619], [0.643, 9.047, 8.042], [0.4, 2.81, 6.805], [10.057, 1.619, 10.441], [2.182, 4.626, 6.346], [2.469, 9.021, 12.723], [1.26, 4.434, 13.071], [7.006, 9.18, 5.632], [5.868, 2.868, 6.321], [1.496, 6.551, 8.115], [10.315, 5.756, 6.286], [2.356, 7.823, 11.679], [6.365, 8.22, 10.113], [8.16, 8.385, 6.465], [7.538, 2.51, 11.776], [7.46, 3.773, 12.75], [10.125, 0.452, 6.414], [8.85, 5.644, 6.955], [8.709, 2.523, 10.636], [0.329, 9.528, 6.504], [2.11, 8.305, 10.128], [4.987, 1.571, 8.381], [7.802, 1.293, 12.829], [0.844, 2.482, 10.866], [9.874, 1.693, 7.386], [9.846, 0.336, 11.396], [3.091, 0.328, 14.313], [2.157, 7.042, 5.607], [5.93, 3.762, 16.188], [2.955, 9.19, 14.299], [1.979, 4.957, 10.738], [9.451, 10.153, 14.013], [5.635, 9.435, 7.797], [4.702, 1.822, 6.788], [6.578, 3.609, 8.683], [3.113, 8.473, 7.659], [0.806, 5.37, 11.831], [7.023, 1.367, 17.77], [1.97, 3.516, 8.694], [2.073, 3.362, 10.29], [10.328, 1.296, 8.871], [8.047, 4.34, 6.491], [6.235, 1.865, 9.368], [7.188, 3.207, 7.213], [5.518, 9.542, 6.183], [3.594, 2.125, 21.706], [0.094, 0.655, 23.099], [3.287, 4.11, 12.863], [7.09, 2.125, 21.71], [5.339, 4.612, 23.475], [5.345, 7.053, 23.526], [5.402, 8.693, 19.894], [5.346, 9.862, 23.472], [3.644, 9.002, 17.676], [8.835, 3.822, 15.063], [3.573, 2.939, 14.441], [3.744, 9.838, 19.394], [3.63, 5.534, 14.243], [4.195, 4.62, 15.96], [0.091, 4.653, 21.518], [0.088, 7.376, 21.713], [0.099, 9.904, 21.514], [0.143, 3.586, 17.686], [1.846, 9.859, 23.47], [7.679, 5.057, 15.945], [3.591, 4.653, 21.52], [1.832, 2.393, 18.122], [0.092, 2.127, 21.712], [7.312, 4.765, 19.282], [1.83, 9.017, 19.833], [3.592, 7.374, 21.716], [8.84, 4.612, 23.474], [3.967, 6.184, 17.071], [7.096, 7.372, 21.707], [0.159, 4.823, 19.398], [8.547, 7.519, 17.98], [8.755, 8.635, 19.875], [1.846, 1.801, 23.522], [3.595, 0.655, 23.097], [5.135, 2.123, 18.104], [8.838, 7.057, 23.533], [1.778, 1.91, 15.994], [8.781, 0.613, 19.57], [7.202, 8.985, 17.669], [3.598, 9.899, 21.515], [7.092, 5.906, 23.102], [8.84, 3.242, 22.001], [3.27, 1.188, 18.666], [5.139, 4.828, 12.175], [3.452, 3.556, 17.529], [9.34, 1.5, 16.303], [7.091, 0.657, 23.101], [8.842, 8.492, 21.998], [7.967, 3.842, 17.654], [1.84, 4.609, 23.474], [8.846, 9.865, 23.466], [1.507, 6.068, 18.88], [8.965, 2.075, 18.186], [1.841, 8.49, 21.998], [5.396, 0.723, 19.564], [0.452, 0.949, 18.389], [1.747, 3.45, 19.853], [5.34, 1.805, 23.528], [5.341, 3.244, 22.0], [5.345, 8.49, 21.999], [1.836, 7.051, 23.528], [7.092, 9.902, 21.517], [0.087, 5.905, 23.104], [7.033, 10.086, 19.351], [8.894, 3.419, 19.902], [1.843, 3.243, 21.998], [3.589, 5.904, 23.106], [9.016, 6.011, 19.324], [8.84, 1.805, 23.528], [7.093, 4.65, 21.519], [10.458, 9.791, 19.409], [8.854, 6.628, 16.251], [4.38, 8.446, 14.566], [5.311, 8.001, 16.778], [0.099, 10.129, 15.836], [7.365, 1.905, 15.333], [5.051, 5.923, 10.248], [1.956, 7.627, 17.288], [6.546, 5.605, 14.251], [4.551, 1.356, 16.255], [10.444, 3.017, 15.702], [4.777, 6.937, 13.44], [1.806, 8.755, 15.322], [6.587, 6.981, 12.334], [3.56, 5.22, 19.245], [5.526, 3.68, 19.495], [10.291, 8.689, 17.71], [6.798, 6.2, 17.939]]}, "structure_after_r2SCAN": {"cell_angstrom": [10.5, 10.5, 29.0], "elements": "Si O O O O Si Si O O O Si O Si O O Si Si O Si Si O O O O O O O Si O O Si O O O O O O O Si O Si Si O O Si O Si O O O O Si O O O O Si O O O Si O O Si O O Si O O Si Si Si O Hf Hf O O O O O O O O Hf O Hf O O O O O Hf O Hf O Hf O O O O O Hf Hf O O Hf Hf O O O O O Hf Hf O O O O Hf Hf O O O O Hf Hf O O O O Hf Hf O O Hf Hf O Hf Hf O O O Hf O O Ca Ca Ca Ca Ca O O Mg Mg O O Ca O O O", "tags": "0000010110110111001010101011001011000011011001010110110111100001101001002212221211111122212121211221211122121112221111221221121112222221122122111111111111111111", "positions_angstrom": [[2.89, 8.423, 6.042], [7.888, 6.806, 6.39], [8.286, 2.009, 7.369], [9.665, 8.575, 5.894], [4.387, 8.602, 5.467], [4.012, 1.697, 14.993], [6.776, 9.222, 8.924], [3.467, 3.572, 10.955], [1.054, 7.073, 12.148], [8.072, 8.752, 8.06], [8.915, 10.522, 12.619], [9.699, 5.246, 11.377], [1.938, 3.24, 7.109], [6.988, 0.351, 9.408], [7.916, 9.387, 12.036], [8.721, 5.822, 10.204], [1.843, 8.073, 8.583], [3.144, 2.26, 6.63], [7.531, 8.03, 11.342], [1.388, 6.0, 6.584], [6.239, 2.358, 10.893], [4.971, 0.527, 5.877], [3.64, 6.574, 11.567], [1.742, 9.541, 5.685], [7.275, 5.304, 10.711], [8.966, 5.626, 8.578], [8.774, 7.426, 10.513], [6.877, 5.289, 12.668], [0.643, 9.047, 8.042], [0.4, 2.81, 6.805], [10.175, 1.653, 10.449], [2.182, 4.626, 6.346], [3.014, 8.924, 12.54], [1.384, 4.575, 13.041], [7.006, 9.18, 5.632], [5.868, 2.868, 6.321], [1.496, 6.551, 8.115], [10.315, 5.756, 6.286], [2.472, 7.721, 11.623], [6.382, 8.307, 10.168], [8.16, 8.385, 6.465], [7.65, 2.577, 11.73], [7.622, 3.832, 12.709], [10.125, 0.452, 6.414], [8.85, 5.644, 6.955], [8.831, 2.582, 10.599], [0.329, 9.528, 6.504], [2.159, 8.285, 10.116], [4.987, 1.571, 8.381], [7.903, 1.342, 12.739], [1.006, 2.461, 10.884], [9.874, 1.693, 7.386], [9.977, 0.38, 11.409], [3.823, 0.532, 13.877], [2.157, 7.042, 5.607], [6.691, 3.768, 16.106], [3.578, 9.414, 14.05], [1.484, 5.109, 10.52], [9.472, 10.27, 14.047], [5.635, 9.435, 7.797], [4.702, 1.822, 6.788], [6.578, 3.609, 8.683], [3.113, 8.473, 7.659], [0.717, 5.508, 11.891], [7.844, 1.516, 17.498], [1.97, 3.516, 8.694], [2.002, 3.592, 10.284], [10.328, 1.296, 8.871], [8.047, 4.34, 6.491], [6.252, 1.838, 9.367], [7.188, 3.207, 7.213], [5.518, 9.542, 6.183], [4.434, 2.288, 21.416], [0.933, 0.818, 22.809], [3.436, 4.426, 12.928], [7.929, 2.287, 21.42], [6.178, 4.775, 23.186], [6.184, 7.216, 23.236], [6.233, 8.864, 19.604], [6.185, 10.024, 23.182], [4.513, 9.187, 17.377], [9.446, 4.011, 14.724], [4.253, 3.137, 14.167], [4.574, 10.026, 19.102], [3.811, 5.774, 14.3], [5.049, 4.84, 15.725], [0.93, 4.815, 21.228], [0.928, 7.539, 21.423], [0.938, 10.066, 21.224], [0.957, 3.783, 17.375], [2.686, 10.022, 23.18], [8.368, 5.166, 15.786], [4.43, 4.816, 21.23], [2.629, 2.545, 17.791], [0.931, 2.29, 21.422], [8.138, 4.926, 19.047], [2.658, 9.184, 19.514], [4.431, 7.536, 21.426], [9.679, 4.775, 23.184], [4.871, 6.364, 16.851], [7.935, 7.535, 21.417], [1.004, 4.985, 19.112], [9.345, 7.664, 17.702], [9.581, 8.783, 19.585], [2.685, 1.963, 23.232], [4.434, 0.817, 22.807], [5.933, 2.307, 17.796], [9.677, 7.219, 23.243], [2.551, 2.027, 15.698], [9.594, 0.76, 19.297], [8.027, 9.147, 17.379], [4.437, 10.061, 21.225], [7.932, 6.069, 22.813], [9.68, 3.405, 21.711], [4.076, 1.36, 18.344], [5.344, 4.942, 12.302], [4.241, 3.744, 17.21], [10.128, 1.735, 16.017], [7.93, 0.82, 22.811], [9.681, 8.655, 21.708], [8.808, 4.017, 17.397], [2.679, 4.771, 23.184], [9.685, 10.028, 23.176], [2.335, 6.226, 18.546], [9.781, 2.235, 17.928], [2.68, 8.652, 21.708], [6.211, 0.896, 19.263], [1.234, 1.12, 18.114], [2.571, 3.605, 19.543], [6.179, 1.968, 23.238], [6.18, 3.407, 21.711], [6.184, 8.653, 21.709], [2.675, 7.214, 23.238], [7.932, 10.065, 21.228], [0.926, 6.067, 22.814], [7.838, 10.249, 19.07], [9.731, 3.576, 19.616], [2.682, 3.405, 21.708], [4.428, 6.067, 22.816], [9.85, 6.16, 19.025], [9.679, 1.968, 23.238], [7.932, 4.813, 21.229], [11.272, 9.944, 19.127], [9.517, 6.784, 15.929], [4.971, 8.621, 14.286], [6.152, 8.19, 16.446], [0.597, 10.252, 15.584], [8.066, 1.937, 15.164], [5.06, 5.118, 10.134], [2.788, 7.857, 17.043], [6.78, 5.622, 14.326], [5.322, 1.479, 15.899], [11.113, 3.296, 15.4], [4.901, 7.05, 13.197], [2.45, 9.114, 15.131], [6.859, 7.017, 12.402], [4.382, 5.361, 18.978], [6.35, 3.82, 19.219], [11.078, 8.831, 17.424], [7.591, 6.343, 17.721]]}, "run_times": ["melt and quench of 2 cells with the learned potential PET-MAD, 64 runs (160 atoms): 1,933 to 5,438 s each on 4 vCPUs (AMD EPYC, Intel Xeon).", "r²SCAN relaxation, 127 runs (160 atoms): 93 to 488 s each on 16 vCPUs (AMD EPYC, Intel Xeon).", "HSE06 single point, 4 runs (160 atoms): 426 to 916 s each on 16 vCPUs (AMD EPYC, Intel Xeon)."]}